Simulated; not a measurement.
{"formula": "AlGePo", "space_group": "R-3m", "property": "band gap", "method": {"name": "HSE06, without phonons or spin–orbit coupling, but for the values that name the coupling", "program": "dft", "known_error": "We have no test against measurement on compounds of Po or At, and in our tests on 56 of Tl, Pb or Bi, HSE06 without spin–orbit coupling missed the measured gap by 0.5 eV on average, and was usually too wide."}, "notes": ["The change that spin–orbit coupling makes to the gap is from HSE06 made self-consistent with it.", "The gap with the coupling is the one to compare with measurement.", "In our tests on 16 gaps under 4 eV, HSE06 with the coupling was 0.2 eV narrower than measured on average, and it can be 1 eV narrower in an ionic crystal.", "Coordinates of k are in the reciprocal axes of the conventional cell.", "The remaining notes are on the crystal's structure and ground state.", "Nearly all the compounds of Po from which the hull is built are copies of like elements' compounds, so a missing competing phase is likelier than usual."], "caution": "Some of these results are doubtful; see the notes after them.", "values": {"band_gap_eV": 0.61, "gap_type": "direct", "valence_top_at": "zone-boundary point k = (0, 0, 1.5)", "conduction_bottom_at": "zone-boundary point k = (0, 0, 1.5)", "least_direct_gap_eV": 0.61, "band_gap_with_spin_orbit_eV": 0.32, "least_direct_gap_with_spin_orbit_eV": 0.32}, "structure": {"cell": {"a": 4.13, "c": 36.043}, "sites": [["Al", "6c", 0, 0, 0.2458], ["Ge", "6c", 0, 0, 0.1777], ["Po", "6c", 0, 0, 0.3831]], "relaxed_in": "r²SCAN+rVV10", "starting_structure": "a calculated one, made by putting other elements into a structure from the Materials Project or the Crystallography Open Database, with its cell estimated from like compounds, by learned potentials and a fit to DFT's volumes"}, "ground_state": {"method": "r²SCAN+rVV10", "program": "dft", "energy_above_hull_meV_per_atom": 0, "band_gap_eV": 0.28, "band_gap_with_spin_orbit_eV": 0.0, "magnetic_order": "none"}, "notes_on_the_results": {"notes": ["In so narrow a gap the coupling may have inverted the bands, which this calculation doesn't check."]}, "run_times": {"this_property": ["HSE06 single point with band energies, 2 runs (6 atoms, 100 k-points): 36 s (bands at 3 k-points) and 37 s (bands at 2 k-points) on 16 vCPUs (Intel Xeon).", "HSE06+SOC single point with band energies, 3 runs (6 atoms, 100 k-points): from 49 min (bands at 1 k-point) to 2.9 h (bands at 3 k-points) on 16 vCPUs, summing to 5.2 h.", "Together these used 84 vCPU-hours."]}}